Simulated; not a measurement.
{"material": "amorphous HfO₂", "defect": "P in place of O", "method": "These results are calculated by density functional theory, in the hybrid HSE06 unless a key names another functional. The film is modelled by 6 periodic cells, with no surface, which were chosen from 12 for a low energy and a wide gap. First the learned potential PET-MAD-S 1.6 quenched them from the melt at about 70 K/ps, with springs to keep hot anions from pairing. r²SCAN then aged each by keeping whichever of over 100 local disturbances lowered it, and r²SCAN+rVV10 relaxed it to zero stress. Plain r²SCAN then relaxed its atoms once more. Each site is a random O atom of a cell. The film only relaxes about the defect, and isn't melted or annealed with it, so an impurity that was there during growth may be bonded otherwise. Our plane-wave PAW DFT code relaxed each charge at fixed volume and spin, first in r²SCAN (500 eV) from distorted starts and from the neighbouring charges' structures, and then in HSE06 (450 eV) from the best of those, at Γ. Spin–orbit coupling and zero-point motion are left out. Charged cells have Kumagai and Oba's correction, and vertical levels that of Gake et al., both in our own code, with the film's dielectric constants from perturbation theory in r²SCAN, at Γ in one to three of its cells.", "known_error": "In our tests, mostly on vacancies, H and main-group guests in oxides and nitrides, a site's thermodynamic level in HSE06 moved by 0.05 eV in VASP at the same structures (root mean square), by 0.2 in a cell four times as large, and by 0.2 with 60% more starts, which moved a mean of six sites by 0.1. Most hardly moved, and a few by 1 eV or more. Those starts moved HSE06's vertical levels by 0.4 eV, and formation energies in both HSE06 and r²SCAN by 0.2, apart from two sites in Si₃N₄. Where we compared them, HSE06's gaps of such cells lay from about 1.5 eV under measured ones (SiO₂ and AlN) to about 1 over (Nb₂O₅), so whether a level near an edge is in a real film's gap isn't settled.", "check_against_measurements": "In HSE06, eleven vertical levels in amorphous oxides were 0.9 eV from measured absorption, photoemission and detrapping energies (root mean square), which misses our bar of 0.6, though an absorption also has the attraction that these leave out. The error in a change was 1.2 eV, against 2.1 for predicting none. HSE06's thermodynamic levels in two silicate glasses failed against redox potentials in melts: under 80% of pairs were in order, and changes were worse than predicting none. A melt compensates each charge and these cells don't, and the errors follow the defect's charge, by about 1 eV for each unit.", "definitions": "A level is the Fermi level at which two relaxed charges are equal in energy, whatever barrier lies between them. A vertical level keeps the atoms of its first charge, and has no attraction between electron and hole. Each method's edges are its own highest filled and lowest empty levels of the same cell with nothing added. They can be tail states, and they and the film's own traps can lie on the miscoordinated atoms that a fast quench leaves. U is the level at which a charge gains an electron less that at which it loses one. It is given only at sites where every carrier is on or beside the defect, so its mean needn't be the difference of the mean levels. A carrier counts as spread if under about half of it lies in a sphere of 15 atoms' volume. So small a cell can't hold a shallow, hydrogen-like state. A state with no unpaired electron is spin-restricted. Each method has its own state of each charge, which is the lowest that it found, except that one with a spread carrier has to be 0.7 eV lower to count, and one with a carrier trapped elsewhere 0.5 eV. Charges that weren't tried can be lower, as the film itself can trap further carriers. A bond is any contact within 0.45 Å of the covalent radii's sum that no third atom bridges at over 80°. Formation energies have the Fermi level at the method's own valence edge, and exchange atoms with black P and O₂ molecules. They leave out what the glass itself gained, where undoing the defect shows a gain. An atom's spin or share is that in its Voronoi cell.", "charges_tried": ["+1", "0", "−1"], "site": "5 of 6", "place_angstrom": [2.0, 3.34, 0.27], "bonds_of_the_O_that_was_there_in_r2scan": "Hf at 2.13, Hf at 2.14, Hf at 2.17, Hf at 2.39 Å", "the_host_cells_atoms_by_number_of_bonds_in_r2scan": {"Hf": {"5": 1, "6": 17, "7": 16, "8": 1, "9": 1}, "O": {"2": 2, "3": 48, "4": 22}}, "structure_before_relaxing_made_from_the_r2scan_host": {"lattice_angstrom": [[11.121, 0.202, -0.323], [0.203, 11.042, -0.149], [-0.323, -0.149, 10.817]], "positions_angstrom": {"Hf1": [4.98, 5.27, 3.17], "Hf2": [10.66, 5.91, 9.07], "Hf3": [10.78, 9.32, 4.62], "Hf4": [8.72, 0.39, 9.89], "Hf5": [2.32, 7.56, 9.04], "Hf6": [1.1, 0.61, 3.82], "Hf7": [5.89, 2.84, 9.09], "Hf8": [9.4, 3.11, 7.99], "Hf9": [2.0, 3.44, 8.98], "Hf10": [10.93, 4.09, 4.29], "Hf11": [3.6, 10.79, 1.56], "Hf12": [7.27, 9.58, 3.83], "Hf13": [7.41, 6.51, 8.43], "Hf14": [3.95, 2.83, 0.96], "Hf15": [3.06, 3.45, 5.33], "Hf16": [5.07, 8.08, 0.46], "Hf17": [4.77, 7.04, 6.09], "Hf18": [9.9, 5.91, 1.85], "Hf19": [1.32, 6.04, 6.31], "Hf20": [1.15, 1.34, 0.29], "Hf21": [9.69, 2.65, 1.61], "Hf22": [2.74, 8.35, 3.7], "Hf23": [10.43, 8.99, 8.41], "Hf24": [6.66, 0.23, 1.15], "Hf25": [2.11, 5.66, 0.87], "Hf26": [8.87, 1.4, 5.24], "Hf27": [3.83, 10.67, 5.91], "Hf28": [0.79, 0.04, 7.75], "Hf29": [7.2, 9.42, 6.94], "Hf30": [5.41, 1.33, 4.02], "Hf31": [8.52, 8.48, 0.38], "Hf32": [6.93, 5.32, 0.62], "Hf33": [4.43, 10.72, 9.2], "Hf34": [6.43, 3.91, 5.71], "Hf35": [0.59, 8.79, 1.26], "Hf36": [8.18, 6.65, 5.09], "O37": [8.67, 4.35, 1.07], "O38": [10.14, 7.97, 1.64], "O39": [5.57, 1.1, 10.1], "O40": [9.6, 5.77, 3.84], "O41": [1.12, 7.64, 5.08], "O42": [0.56, 7.69, 10.29], "O43": [5.56, 6.47, 1.66], "O44": [5.19, 10.17, 0.38], "O45": [9.01, 8.42, 4.2], "O46": [1.25, 2.38, 4.8], "O47": [3.94, 3.25, 9.78], "O48": [5.96, 7.8, 7.59], "O49": [0.91, 9.47, 3.23], "O50": [6.46, 4.76, 9.46], "O51": [1.7, 5.43, 9.55], "O52": [2.92, 0.15, 7.9], "O53": [0.31, 6.98, 7.92], "O54": [10.58, -0.02, 9.11], "O55": [3.12, 10.57, 3.61], "O56": [3.07, 6.75, 7.3], "O57": [9.07, 7.45, 9.44], "O58": [3.5, 6.95, 0.02], "O59": [9.49, 2.67, 3.74], "O60": [3.82, 1.52, 5.39], "O61": [0.0, 3.83, 8.78], "O62": [4.81, 3.33, 3.99], "O63": [5.56, 10.47, 4.6], "O64": [1.73, 7.18, 2.15], "O65": [0.06, 5.55, 0.54], "O66": [4.97, 1.23, 2.02], "O67": [7.13, 9.21, 1.81], "O68": [4.55, 5.03, 5.66], "O69": [10.21, 1.58, 6.78], "O70": [8.44, 3.38, 6.28], "O71": [6.57, 8.01, 5.03], "O72": [6.51, 7.24, 10.26], "O73": [10.36, 2.31, -0.39], "O74": [5.53, 10.49, 7.42], "O75": [10.8, 5.14, 6.0], "O76": [7.87, 2.03, 8.84], "O77": [7.16, 0.42, 3.14], "O78": [8.53, 7.67, 6.91], "O79": [7.39, 10.06, 10.35], "O80": [1.75, 4.89, 4.66], "O81": [3.7, 8.69, 5.56], "O82": [8.36, -1.0, 8.35], "O83": [6.99, 5.67, 6.59], "O84": [2.42, 1.56, 2.18], "O85": [3.38, 4.58, 2.01], "O86": [4.05, 6.82, 4.01], "O87": [1.18, 1.61, 9.02], "O88": [6.84, 5.29, 4.09], "O89": [5.77, 3.83, 1.31], "O90": [3.92, 8.78, 2.04], "O91": [2.39, 3.99, 7.09], "O92": [8.87, 5.04, 8.53], "O93": [8.27, 1.39, 0.86], "O94": [10.12, 9.84, -0.04], "O95": [8.08, 10.58, 5.48], "O96": [11.11, 1.24, 1.8], "O97": [1.44, 9.28, 8.47], "O98": [1.82, 10.35, 0.72], "O99": [5.49, 3.0, 7.24], "O100": [10.67, 9.74, 6.53], "O101": [1.69, 10.79, 5.66], "O102": [6.91, 2.06, 5.01], "O103": [10.45, 11.26, 4.11], "O104": [3.31, 0.96, -0.1], "O105": [8.13, 6.72, 1.45], "O106": [3.96, 8.71, 9.39], "O107": [11.02, 4.19, 2.27], "P108": [2.0, 3.34, 0.27]}}, "gap_in_hse06_ev": 5.72, "gap_in_r2scan_ev": 4.56, "levels": [{"charges": "+1/0", "above_valence_edge_in_hse06_ev": 4.38, "below_conduction_edge_in_hse06_ev": 1.33, "above_valence_edge_in_r2scan_ev": 3.49}, {"charges": "0/−1", "above_valence_edge_in_hse06_ev": 3.22, "below_conduction_edge_in_hse06_ev": 2.5, "above_valence_edge_in_r2scan_ev": 2.48}, {"charges": "+1/−1", "above_valence_edge_in_hse06_ev": 3.8, "below_conduction_edge_in_hse06_ev": 1.92, "above_valence_edge_in_r2scan_ev": 2.98}], "vertical_levels": [{"from_charge": "0", "to_charge": "+1", "above_valence_edge_in_hse06_ev": 1.61, "below_conduction_edge_in_hse06_ev": 4.11}, {"from_charge": "0", "to_charge": "−1", "above_valence_edge_in_hse06_ev": 4.27, "below_conduction_edge_in_hse06_ev": 1.45}, {"from_charge": "−1", "to_charge": "0", "above_valence_edge_in_hse06_ev": 2.21, "below_conduction_edge_in_hse06_ev": 3.5}], "u_by_charge_in_hse06_ev": {"0": -1.17}, "states_in_hse06": [{"charge": "+1", "unpaired_electrons": 0, "carriers": "on or beside the defect", "lowest_of_the_charges_tried_at_fermi_levels": "below 3.80 eV", "formation_energy_in_r2scan_ev": 3.9, "correction_included_in_hse06_ev": 0.14, "bonds_of_the_added_P": "O at 1.69, Hf at 2.54, Hf at 2.64, Hf at 2.91, Hf at 3.09 Å", "new_bonds_between_anions": ["O84–P108 at 1.69 Å"], "unpaired_electrons_tried_in_either_method": [0, 2], "starts": {"HSE06": 1, "r²SCAN": 16}, "largest_force_ev_per_angstrom": 0.02, "relaxed_positions_of_atoms_that_moved_over_0.15_angstrom": {"Hf3": [10.7, 9.11, 4.57], "Hf6": [0.86, 0.54, 3.94], "Hf7": [6.02, 2.93, 9.17], "Hf8": [9.54, 3.27, 7.72], "Hf10": [10.71, 3.93, 4.5], "Hf14": [4.21, 2.79, 0.73], "Hf18": [9.97, 5.92, 2.01], "Hf20": [0.99, 0.94, -0.07], "Hf21": [9.88, 2.64, 1.51], "Hf25": [2.24, 5.74, 0.91], "Hf26": [8.77, 1.31, 5.16], "Hf28": [0.74, -0.04, 7.62], "O37": [8.81, 4.39, 1.06], "O38": [10.16, 8.04, 1.79], "O40": [9.7, 5.8, 4.11], "O45": [8.87, 8.37, 4.18], "O47": [3.92, 3.2, 9.58], "O50": [6.59, 4.88, 9.42], "O55": [2.99, 10.82, 3.46], "O59": [9.53, 2.41, 3.63], "O61": [-0.05, 3.73, 9.21], "O65": [0.11, 5.67, 0.73], "O69": [10.18, 1.55, 6.64], "O70": [8.61, 3.48, 5.91], "O73": [10.3, 2.06, -0.43], "O75": [10.93, 4.7, 6.36], "O76": [7.97, 2.16, 8.69], "O80": [1.61, 4.83, 4.73], "O84": [2.59, 2.25, 1.98], "O85": [3.72, 4.65, 1.79], "O87": [1.16, 1.56, 8.85], "O89": [6.07, 3.64, 0.75], "O90": [4.01, 8.88, 2.11], "O92": [8.95, 5.12, 8.37], "O96": [11.32, 1.16, 1.76], "O99": [5.61, 3.15, 7.32], "O102": [6.82, 2.0, 5.16], "O103": [10.36, 11.06, 4.12], "O107": [10.91, 4.18, 2.52], "P108": [1.63, 3.17, 0.95]}}, {"charge": "0", "unpaired_electrons": 1, "carriers": "on or beside the defect", "formation_energy_in_r2scan_ev": 7.4, "bonds_of_the_added_P": "Hf at 2.50, Hf at 2.55, Hf at 2.62, Hf at 2.74, Hf at 3.13 Å", "atoms_with_most_spin": [{"atom": "P108", "spin": 0.62}], "unpaired_electrons_tried_in_either_method": [1], "starts": {"HSE06": 1, "r²SCAN": 12}, "largest_force_ev_per_angstrom": 0.03, "relaxed_positions_of_atoms_that_moved_over_0.15_angstrom": {"Hf7": [5.89, 2.89, 9.23], "Hf14": [4.03, 2.75, 0.86], "Hf20": [1.03, 0.97, 0.04], "Hf21": [9.82, 2.65, 1.51], "O47": [3.83, 3.13, 9.68], "O61": [-0.05, 3.79, 8.96], "O65": [0.06, 5.74, 0.63], "O73": [10.26, 2.15, -0.54], "O84": [2.55, 1.5, 2.4], "O85": [3.61, 4.62, 1.85], "O89": [5.93, 3.62, 0.74], "O98": [1.89, 10.21, 0.75], "O107": [10.94, 4.23, 2.39], "P108": [1.49, 3.33, 0.72]}}, {"charge": "−1", "unpaired_electrons": 0, "lowest_of_the_charges_tried_at_fermi_levels": "above 3.80 eV", "formation_energy_in_r2scan_ev": 9.87, "correction_included_in_hse06_ev": -0.01, "bonds_of_the_added_P": "Hf at 2.45, Hf at 2.50, Hf at 2.50, Hf at 2.59, Hf at 3.18 Å", "unpaired_electrons_tried_in_either_method": [0], "starts": {"HSE06": 1, "r²SCAN": 8}, "largest_force_ev_per_angstrom": 0.032, "relaxed_positions_of_atoms_that_moved_over_0.15_angstrom": {"Hf7": [5.86, 2.89, 9.26], "Hf20": [1.04, 1.01, 0.01], "Hf21": [9.85, 2.66, 1.48], "O47": [3.82, 3.09, 9.69], "O55": [3.13, 10.42, 3.69], "O65": [0.05, 5.75, 0.6], "O73": [10.26, 2.16, -0.55], "O84": [2.71, 1.45, 2.61], "O85": [3.65, 4.67, 1.86], "O89": [5.93, 3.63, 0.72], "O99": [5.53, 3.09, 7.36], "P108": [1.56, 3.33, 0.63]}}]}